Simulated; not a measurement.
{"material": "amorphous SiO₂/largely crystalline HfO₂ with an oxide layer of 50% La and 50% Pa", "family": "dipole layers between amorphous silica and largely crystalline hafnia", "design": {"dopant": "La", "codopant": "Pa", "share": 50}, "added_cations_1e14_per_cm2": {"La": 3.63, "Pa": 3.63}, "method": "Learned potentials made this structure. NEP89 quenched the two films, and PET-MAD relaxed them, and then, with every mass set to 25 u, melted the middle of the stack at 5000 K, held it at 3200 K for 4.5 ps, cooled it to 1400 K in 9 ps and then to 100 K, and relaxed it. r²SCAN at 500 eV (PAW, Γ point, dipole correction) then relaxed it for up to 12 steps, towards 0.12 eV/Å. Atoms tagged 0 stayed where the potentials put them, and those tagged 2 moved as one body. The undoped stacks' and crystalline oxides' values were calculated beforehand in the DFT code, with the same PAW files. A threshold shift is the vacuum step of a blank, which is the same stack with a layer of HfO₂, less this stack's.", "check_against_measurements": "This method missed its check: for six elements, differences between mean shifts were 0.32 V off, where 0.25 was allowed and predicting no change gives 0.44. That supports a large change's direction, and not its size. The other quantities are unchecked. No measured shift was compared for Pa.", "limits": "There is no silicon channel, gate metal or fixed charge, and the layer was put at the interface by hand. The potentials have no explicit long-range electrostatics. PET-MAD's energies favour large dipoles more than r²SCAN's do, so it probably exaggerates differences between layers. The slab's free faces can set its gap. The melt's height is fixed by an assumed volume for each oxide, which the added thickness mostly repeats.", "note": "This is one small glass. Its step scatters from glass to glass by 0.6 to 1.2 V, depending on the layer, so only the mean of many is a prediction. A state's shares are as the DFT code divides it among the atoms, and another division would give other shares.", "zero_of_the_shifts": "The blank only adds HfO₂ to HfO₂, which should shift nothing, yet its vacuum step lies 0.26 ± 0.05 V from that of the stack with no layer, for an unknown cause. So the zero of these shifts is unsure by about that much, and those from the blank were mostly more negative than the measured ones.", "threshold_shift_of_all_cells_V": {"mean": -0.387, "standard_error": 0.07, "cells": 128, "mean_from_the_stack_with_no_layer": -0.122}, "r2SCAN": {"vacuum_step_hafnia_less_silica_eV": -1.134, "slab_gap_eV": 2.459, "highest_filled_state_shares": {"O": 0.95, "Si": 0.0, "Hf": 0.04, "Pa": 0.0, "La": 0.0}, "lowest_empty_state_shares": {"O": 0.08, "Si": 0.0, "Hf": 0.0, "Pa": 0.92, "La": 0.0}, "threshold_shift_V": -0.011, "largest_force_left_eV_per_angstrom": 0.088, "dopants": {"La": {"effective_coordination_number": 6.18, "oxygen_bond_angstrom": 2.471, "share_of_its_oxygens_on_Si": 0.3, "share_of_its_oxygens_on_Hf": 0.61}, "Pa": {"effective_coordination_number": 4.52, "oxygen_bond_angstrom": 2.124, "share_of_its_oxygens_on_Si": 0.47, "share_of_its_oxygens_on_Hf": 0.42}}, "Si_O_Si_bridges": 41, "oxygens_on_one_Si": 14, "O_O_bonds": 0}, "structure_from_the_learned_potentials": {"cell_angstrom": [10.5, 10.5, 30.0], "elements": "O O O O O O O O O Si O O Si Si O Si Si Si O O O O O O O Si O O O O O Si O O O O O O O O O O Si Si Si O Si O O O Si O O O Si Si O O Si Si Si O Si O Si Si O O Si O Si Si O Hf O O Hf Hf Hf O O Hf Hf O O O O Hf O O O O Hf Hf Hf Hf Hf O O O O Hf Hf O O O Hf O Hf O O O Hf Hf O O Hf O O Hf O Hf O O O Hf Hf O O O O O O Hf O O O O O O O O O O O Pa Pa O O La O La La O O Pa O O O O O O O O O O Pa La", "tags": "011011101101010001010010001001110010000111001101111111010001000001001111211122121221111211221111112221122222122211212222221212211111221222121111111111111111111111111111", "positions_angstrom": [[2.528, 2.356, 7.928], [9.446, 0.032, 13.829], [1.582, 5.994, 14.096], [9.384, 2.866, 5.655], [10.404, 5.943, 12.047], [7.734, 6.457, 11.632], [3.945, 1.882, 16.16], [5.701, 1.542, 8.313], [4.015, 2.002, 10.247], [2.407, 8.394, 9.84], [9.777, 0.232, 5.924], [2.464, 7.476, 11.142], [1.121, 2.605, 8.702], [9.271, 5.837, 15.989], [4.651, 5.591, 5.385], [5.046, 5.304, 8.539], [5.757, 1.38, 6.7], [10.048, 9.323, 9.88], [10.267, 6.33, 7.74], [8.539, 5.449, 18.932], [6.161, 8.542, 8.042], [0.676, 4.146, 8.545], [2.62, 1.063, 12.191], [8.3, 8.687, 6.373], [2.06, 7.514, 8.526], [2.782, 2.344, 6.309], [2.92, 3.69, 12.024], [6.246, 7.569, 5.6], [6.214, 5.723, 7.508], [9.392, 10.223, 11.073], [1.174, 9.483, 9.905], [9.248, 6.399, 11.024], [2.756, 3.814, 5.621], [6.211, 10.37, 6.226], [6.562, 2.335, 10.866], [10.495, 1.789, 7.86], [9.468, 9.701, 8.379], [2.093, 6.323, 6.216], [4.251, 1.66, 6.087], [3.923, 9.01, 9.551], [1.364, 2.271, 10.249], [6.384, 8.517, 10.598], [6.706, 8.83, 6.546], [8.045, 3.649, 6.241], [8.6, 10.161, 12.493], [8.015, 2.768, 13.278], [3.29, 5.213, 6.204], [5.536, 7.524, 12.82], [8.102, 6.901, 16.41], [4.912, 6.605, 9.52], [2.72, 2.336, 11.174], [5.47, 4.029, 9.388], [3.48, 7.723, 14.318], [9.639, 7.791, 10.289], [1.117, 7.121, 7.254], [6.806, 2.041, 12.455], [1.428, 1.684, 5.66], [7.371, 4.934, 5.413], [9.78, 4.975, 8.507], [0.169, 5.449, 13.574], [6.162, 5.963, 5.902], [6.855, 2.518, 6.265], [9.676, 9.382, 6.808], [8.59, 4.231, 7.681], [10.389, 1.69, 6.228], [5.332, 8.202, 9.391], [3.717, 4.89, 7.734], [0.492, 8.458, 6.563], [4.926, 8.375, 14.162], [9.15, 5.229, 9.937], [5.45, 2.433, 9.679], [6.893, 7.798, 11.958], [3.496, 9.039, 24.615], [3.522, 4.176, 19.359], [6.965, 2.754, 20.807], [5.223, 2.964, 18.923], [1.747, 2.638, 24.185], [1.748, 7.887, 24.182], [2.183, 1.128, 16.971], [6.999, 6.598, 24.551], [3.498, 5.459, 20.984], [3.496, 5.223, 23.084], [5.247, 7.886, 24.183], [1.953, 0.629, 14.966], [3.958, 6.289, 16.704], [2.267, 2.692, 18.506], [6.988, 5.474, 20.978], [0.0, 10.473, 23.084], [1.948, 5.38, 18.923], [0.052, 0.189, 20.921], [10.495, 3.789, 24.608], [5.246, 9.353, 22.795], [1.711, 1.59, 20.431], [5.229, 1.599, 20.52], [5.229, 6.922, 20.554], [10.432, 9.377, 19.223], [6.974, 4.208, 19.312], [8.092, 1.11, 15.808], [10.498, 6.599, 24.551], [3.498, 1.349, 24.557], [1.748, 4.102, 22.793], [7.054, 9.433, 19.299], [3.502, 9.408, 19.081], [8.749, 9.357, 22.791], [1.749, 1.376, 22.603], [8.75, 6.628, 22.597], [8.747, 2.636, 24.178], [10.498, 9.04, 24.609], [8.721, 1.648, 20.41], [6.994, 3.787, 24.604], [5.244, 1.374, 22.597], [6.998, 1.347, 24.548], [8.791, 6.76, 20.462], [1.697, 6.754, 20.421], [5.247, 6.625, 22.599], [10.19, 9.285, 16.8], [5.245, 2.637, 24.178], [8.746, 4.106, 22.79], [8.753, 1.377, 22.595], [10.496, 5.222, 23.083], [1.75, 6.624, 22.599], [6.997, 10.471, 23.082], [0.141, 6.089, 16.808], [3.497, 3.79, 24.61], [7.224, 0.481, 12.432], [6.996, 5.222, 23.082], [3.497, 10.472, 23.088], [10.498, 5.527, 20.911], [5.324, 0.314, 18.9], [5.22, 5.524, 19.08], [0.02, 8.001, 20.674], [3.475, 0.2, 20.788], [1.75, 9.351, 22.791], [8.748, 7.889, 24.179], [6.954, 0.222, 20.929], [3.497, 6.598, 24.554], [10.497, 1.348, 24.554], [5.245, 4.104, 22.788], [3.483, 7.968, 20.583], [6.998, 9.038, 24.608], [6.426, 4.485, 17.092], [1.717, 8.174, 18.776], [1.587, 0.265, 18.854], [0.381, 2.128, 16.481], [9.476, 6.19, 14.408], [5.902, 6.501, 16.995], [9.517, 2.388, 14.828], [5.421, 2.236, 13.3], [0.142, 3.824, 13.734], [10.458, 4.042, 18.285], [8.711, 8.196, 18.935], [2.01, 7.509, 16.254], [6.183, 1.819, 17.048], [5.992, 7.948, 15.304], [5.301, 8.178, 18.744], [3.633, 1.26, 14.013], [7.044, 9.647, 17.155], [8.242, 2.75, 18.645], [8.759, 0.181, 19.039], [9.008, 4.214, 16.077], [0.006, 2.668, 20.257], [7.988, 8.661, 12.82], [4.882, 9.973, 14.006], [6.964, 7.989, 20.733], [3.122, 9.765, 17.104], [3.444, 2.763, 20.801], [8.473, 9.341, 15.81], [3.262, 6.005, 12.523]]}, "structure_after_r2SCAN": {"cell_angstrom": [10.5, 10.5, 30.0], "elements": "O O O O O O O O O Si O O Si Si O Si Si Si O O O O O O O Si O O O O O Si O O O O O O O O O O Si Si Si O Si O O O Si O O O Si Si O O Si Si Si O Si O Si Si O O Si O Si Si O Hf O O Hf Hf Hf O O Hf Hf O O O O Hf O O O O Hf Hf Hf Hf Hf O O O O Hf Hf O O O Hf O Hf O O O Hf Hf O O Hf O O Hf O Hf O O O Hf Hf O O O O O O Hf O O O O O O O O O O O Pa Pa O O La O La La O O Pa O O O O O O O O O O Pa La", "tags": "011011101101010001010010001001110010000111001101111111010001000001001111211122121221111211221111112221122222122211212222221212211111221222121111111111111111111111111111", "positions_angstrom": [[2.528, 2.356, 7.928], [9.358, -0.042, 13.779], [1.42, 5.859, 14.121], [9.384, 2.866, 5.655], [10.353, 5.889, 12.04], [7.687, 6.438, 11.609], [3.749, 1.659, 16.11], [5.701, 1.542, 8.313], [3.985, 2.036, 10.209], [2.394, 8.426, 9.819], [9.777, 0.232, 5.924], [2.444, 7.546, 11.14], [1.121, 2.605, 8.702], [9.018, 5.619, 15.903], [4.651, 5.591, 5.385], [5.046, 5.304, 8.539], [5.757, 1.38, 6.7], [10.033, 9.297, 9.87], [10.267, 6.33, 7.74], [8.157, 5.21, 18.809], [6.161, 8.542, 8.042], [0.676, 4.146, 8.545], [2.622, 1.012, 12.133], [8.3, 8.687, 6.373], [2.06, 7.514, 8.526], [2.782, 2.344, 6.309], [2.877, 3.639, 12.054], [6.246, 7.569, 5.6], [6.214, 5.723, 7.508], [9.329, 10.168, 11.058], [1.151, 9.502, 9.887], [9.208, 6.379, 11.008], [2.756, 3.814, 5.621], [6.211, 10.37, 6.226], [6.516, 2.319, 10.867], [10.495, 1.789, 7.86], [9.468, 9.701, 8.379], [2.093, 6.323, 6.216], [4.251, 1.66, 6.087], [3.906, 9.038, 9.511], [1.342, 2.268, 10.248], [6.333, 8.509, 10.609], [6.706, 8.83, 6.546], [8.045, 3.649, 6.241], [8.513, 10.09, 12.452], [7.935, 2.652, 13.243], [3.29, 5.213, 6.204], [5.437, 7.463, 12.804], [7.826, 6.671, 16.28], [4.886, 6.615, 9.501], [2.702, 2.318, 11.153], [5.484, 4.033, 9.384], [3.324, 7.662, 14.261], [9.638, 7.763, 10.287], [1.117, 7.121, 7.254], [6.708, 1.944, 12.437], [1.428, 1.684, 5.66], [7.371, 4.934, 5.413], [9.78, 4.975, 8.507], [0.024, 5.306, 13.551], [6.162, 5.963, 5.902], [6.855, 2.518, 6.265], [9.676, 9.382, 6.808], [8.59, 4.231, 7.681], [10.389, 1.69, 6.228], [5.305, 8.211, 9.376], [3.717, 4.89, 7.734], [0.492, 8.458, 6.563], [4.779, 8.294, 14.142], [9.126, 5.209, 9.926], [5.433, 2.438, 9.663], [6.802, 7.746, 11.953], [3.139, 8.742, 24.5], [3.208, 3.905, 19.257], [6.626, 2.48, 20.73], [4.908, 2.698, 18.829], [1.39, 2.341, 24.07], [1.39, 7.59, 24.068], [1.909, 0.946, 16.893], [6.641, 6.301, 24.437], [3.163, 5.185, 20.868], [3.139, 4.926, 22.97], [4.89, 7.589, 24.069], [1.701, 0.756, 14.841], [3.745, 6.035, 16.486], [1.974, 2.435, 18.4], [6.63, 5.2, 20.874], [-0.357, 10.176, 22.969], [1.658, 5.135, 18.791], [-0.286, -0.094, 20.804], [10.137, 3.491, 24.494], [4.888, 9.056, 22.681], [1.37, 1.312, 20.339], [4.884, 1.327, 20.422], [4.882, 6.644, 20.451], [10.093, 9.116, 19.09], [6.63, 3.934, 19.25], [7.885, 0.869, 15.672], [10.14, 6.302, 24.436], [3.141, 1.051, 24.443], [1.39, 3.805, 22.678], [6.711, 9.17, 19.209], [3.171, 9.159, 18.978], [8.392, 9.06, 22.677], [1.392, 1.079, 22.488], [8.393, 6.331, 22.482], [8.39, 2.339, 24.063], [10.141, 8.743, 24.494], [8.394, 1.37, 20.325], [6.637, 3.49, 24.49], [4.886, 1.077, 22.482], [6.641, 1.05, 24.434], [8.446, 6.502, 20.348], [1.361, 6.486, 20.3], [4.89, 6.328, 22.485], [9.834, 9.061, 16.674], [4.888, 2.34, 24.064], [8.389, 3.808, 22.675], [8.395, 1.08, 22.481], [10.139, 4.925, 22.968], [1.392, 6.327, 22.485], [6.64, 10.174, 22.968], [-0.142, 5.882, 16.757], [3.14, 3.492, 24.496], [7.126, 0.386, 12.353], [6.639, 4.925, 22.968], [3.14, 10.174, 22.974], [10.152, 5.246, 20.755], [4.975, 0.034, 18.817], [4.886, 5.257, 18.957], [-0.316, 7.725, 20.528], [3.114, -0.078, 20.672], [1.393, 9.054, 22.676], [8.391, 7.592, 24.065], [6.607, -0.055, 20.821], [3.14, 6.3, 24.44], [10.14, 1.05, 24.44], [4.887, 3.806, 22.674], [3.153, 7.706, 20.455], [6.64, 8.741, 24.494], [6.15, 4.261, 16.982], [1.402, 7.92, 18.658], [1.24, 0.02, 18.731], [0.064, 1.932, 16.511], [9.288, 6.018, 14.34], [5.653, 6.242, 16.938], [9.402, 2.176, 14.755], [5.346, 2.126, 13.316], [-0.01, 3.688, 13.701], [10.138, 3.824, 18.234], [8.358, 7.939, 18.829], [1.762, 7.265, 16.196], [6.017, 1.556, 16.996], [5.817, 7.858, 15.306], [4.988, 7.898, 18.604], [3.508, 1.187, 13.987], [6.763, 9.532, 17.078], [7.887, 2.474, 18.554], [8.42, -0.081, 18.956], [8.776, 3.992, 15.958], [-0.331, 2.391, 20.16], [7.878, 8.607, 12.857], [4.76, 9.899, 14.01], [6.609, 7.716, 20.629], [2.778, 9.557, 16.983], [3.103, 2.493, 20.699], [8.117, 9.133, 15.692], [3.094, 5.981, 12.498]]}, "run_times": ["melt and quench of 2 cells with the learned potential PET-MAD, 64 runs (168 atoms): 1,933 to 6,230 s each on 4 vCPUs (AMD EPYC, Intel Xeon).", "r²SCAN relaxation, 128 runs (168 atoms): 371 to 2,107 s each on 16 vCPUs (AMD EPYC, Intel Xeon).", "HSE06 single point, 4 runs (168 atoms): 621 to 896 s each on 16 vCPUs (AMD EPYC, Intel Xeon)."]}